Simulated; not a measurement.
{"formula": "TiVSe4", "space_group": "P2/m", "property": "band gap", "method": {"name": "HSE06, without phonons or spin–orbit coupling", "program": "dft", "known_error": "In our tests HSE06 left no gap in two magnets that are measured to have one of about 1 eV or more."}, "notes": ["The calculation keeps the crystal's symmetry, so it could miss a gap that needs orbitals or charges to order, or atoms to pair.", "The remaining notes are on the crystal's structure and ground state.", "Without a U, r²SCAN+rVV10 can turn an insulating sulfide or selenide with moments into a metal, as r²SCAN did GaV₄S₈ in our tests, though most such metals had no gap in HSE06 either.", "r²SCAN+rVV10 can give a metal moments that are too large, or that the real one lacks, and can choose the wrong order."], "values": {"band_gap_eV": 0.0}, "structure": {"cell": {"a": 6.026, "b": 3.465, "c": 6.085, "beta": 90.24}, "sites": [["Ti", "1a", 0, 0, 0], ["V", "1e", 0.5, 0.5, 0], ["Se", "2m", 0.337, 0, 0.7498], ["Se", "2n", 0.1683, 0.5, 0.254]], "relaxed_in": "r²SCAN+rVV10", "starting_structure": "a calculated one from the Materials Project"}, "ground_state": {"method": "r²SCAN+rVV10", "program": "dft", "energy_above_hull_meV_per_atom": 11, "band_gap_eV": 0.0, "magnetic_order": "ferromagnetic"}, "notes_on_the_results": {"notes": ["Neither spin has a gap at the Fermi level in HSE06."]}, "run_times": {"this_property": ["HSE06 single point with band energies, 2 runs (6 atoms, 128 k-points, bands at 4 k-points, spin-polarised): 2.1 to 6.4 min each on 16 vCPUs (AMD EPYC).", "PBEsol+U single point, 6 runs (6 atoms, 45 k-points, spin-polarised): 5 to 11 s each on 4 vCPUs, summing to 40 s.", "PBEsol+U search for the lowest filling of the orbitals (6 atoms, 45 k-points, spin-polarised, light settings): 35 s on 4 vCPUs (AMD EPYC).", "Together these used 2.4 vCPU-hours."]}}